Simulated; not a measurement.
{"formula": "HgBeS2", "space_group": "Pna2_1", "property": "point defect", "of": {"defect": "Co on Hg's site"}, "method": {"name": "r²SCAN supercell at one k-point, searched from several starting structures in PBEsol, corrected for its size, and set against HSE06's band edges", "program": "VASP 6.6.1, with our DFT code for the band edges and the permittivity, and pydefect 0.10.1 for the correction", "known_error": "Twenty-nine levels of Ti to Cu, nearly all in tetrahedral semiconductors, were 0.2 eV from measured ones on average, but both in gaps of over 3.5 eV were 0.8 too high; formation energies were 0.5 eV off for Schottky and Frenkel pairs, nearly all in halides, and a like calculation of neutral oxygen vacancies was 0.8 eV off."}, "notes": ["Charges from +3 to −3 were calculated, in a supercell of 64 atoms whose images lie 11.8 Å apart. There, at one mean-value k-point, away from Γ, VASP relaxed 42 defect structures with PBEsol, and then, with r²SCAN, the best at each charge that the defect held. A relaxation stops, often at its first step in the second functional, once it is predicted to gain under 4 meV more in the first or 8 meV in the second, and that gain is counted. One that runs out of steps may have up to 50 meV left. The size correction (after Kumagai and Oba) uses a static permittivity of 12.7 to 13.5 by axis.", "The remaining notes are on the crystal's structure and ground state.", "The gap in r²SCAN is typically 20 to 30% too narrow, by our tests."], "caution": "Some of these results are doubtful; see the notes after them.", "values": {"host_band_gap_eV": 2.58, "stable_charges": [1, 0, -1], "further_charges_may_be_stable": true, "transition_levels": [{"charges": "+1/0", "above_valence_band_eV": 0.18, "below_conduction_band_eV": 2.4}, {"charges": "0/-1", "above_valence_band_eV": 2.44, "below_conduction_band_eV": 0.13}], "formation_energy_with_fermi_level_at_valence_band_top_eV": {"+3": 0.81, "+2": 0.55, "+1": 0.06, "0": 0.24, "-1": 2.68, "-2": 5.95, "-3": 8.78}, "formation_energy_with_fermi_level_in_mid_gap_eV": 0.24, "growth_for_these_energies": {"favours_the_defect": "most", "chemical_potentials_from_elements_at_0_K_eV": {"Co": -0.62, "Hg": 0.0}, "in_equilibrium_with": ["the phases into which the crystal would decompose, in its place", "elemental Hg", "solid HgS from the Materials Project", "solid Co₃S₄ from the Materials Project"]}, "unpaired_electrons": {"+1": 4, "0": 3, "-1": 2}, "capture_of_a_carrier": {"charge_before": 1, "captures": "electron", "zero_phonon_line_eV": 2.4, "relaxation_energy_eV": 0.22, "mean_phonon_energy_meV": 46, "huang_rhys_factor": 4.7, "classical_barrier_to_nonradiative_capture_eV": 5.54, "emission_peak_if_radiative_eV": 2.19, "emission_width_at_300_K_eV": 0.28}}, "structure": {"cell": {"a": 6.446, "b": 7.65, "c": 6.249}, "sites": [["Hg", "4a", 0.0867, 0.1249, 0], ["Be", "4a", 0.0701, 0.6254, 0.0065], ["S", "4a", 0.0507, 0.5936, 0.6683], ["S", "4a", 0.1122, 0.1553, 0.5956]], "relaxed_in": "r²SCAN", "starting_structure": "a calculated one from the Alexandria database"}, "ground_state": {"method": "r²SCAN", "program": "our DFT code", "energy_above_hull_meV_per_atom": 44, "magnetic_order": "none"}, "notes_on_the_results": {"notes": ["Aligned by the mean electrostatic potential, HSE06's valence-band top lies 0.40 eV below r²SCAN's, and its conduction-band bottom 0.19 eV above r²SCAN's, whose gap is 1.99 eV with the supercell's settings. These values leave out spin–orbit coupling, which hardly changes the ground state's gap. Unless it is said below, a deep level stays put while those edges move, so its depth changes by that edge's shift.", "At a charge of +1, with four unpaired electrons and 74% of the atoms' spin on one Co, it has 4 S at 2.29 to 2.34 Å, where Hg had 4 S at 2.54 to 2.57 Å. At a charge of 0, with three unpaired electrons and 90% of the atoms' spin on one Co, it has 4 S at 2.33 to 2.38 Å, where Hg had 4 S at 2.54 to 2.57 Å. At a charge of −1, with two unpaired electrons and 94% of the atoms' spin on one Co, it has 4 S at 2.34 to 2.39 Å, where Hg had 4 S at 2.54 to 2.57 Å.", "At a charge of +3 it or the atoms near it can rearrange, but the best such structure that was found misses being stable by 0.75 eV where it comes nearest: it has 4 S at 2.17 to 2.25 Å, where Hg had 4 S at 2.54 to 2.57 Å, and one S atom has moved 1.3 Å off its site, and two S have formed a bond of 2.11 Å.", "These energies put the crystal 44 meV per atom above its competing phases of other formulas, so it is taken as level with them, which narrows the chemical potentials' range or fixes them.", "At a charge of +1 the defect can capture an electron from the conduction-band bottom, which frees 2.40 eV. The atoms then move, by 2.2 amu^½ Å in mass-weighted distance, and give 0.22 eV to phonons, so the emission peaks at 2.19 eV. Of that relaxation, 0.12 eV is the correction for the cell's size, mostly for the ions' polarisation beyond it. The motion and its forces are only those within the cell. By the forces that set off that motion, the phonons' mean energy is 46 meV, and so the Huang–Rhys factor is 4.7. That makes the band 0.23 eV wide at half its height in the cold, and 0.28 eV at 300 K. The two states' parabolas cross 5.5 eV up, which is the classical barrier to capture without light. Any error in HSE06's gap passes into these energies. Stiff modes rule the phonons' mean energy, so the Huang–Rhys factor is a lower bound. This isn't the light of a transition within Co's own d or f shells, which wasn't calculated. In our tests in GaN, this method's emission peaks were 0.15 to 0.9 eV too low.", "Where Co has a partly filled d or f shell, its levels are less sure, since r²SCAN misplaces such a shell. At a charge of +3 a state with two unpaired electrons lay lowest in PBEsol, but had some of its charge in a band. So the one that was kept, with no unpaired electrons, may be an excited state, and that charge more stable than it seems. At a charge of +2 a state with three unpaired electrons lay lowest in PBEsol, but had some of its charge in a band. So the one that was kept, with one unpaired electron, may be an excited state, and that charge more stable than it seems.", "At a charge of +2, −2 and −3, where it isn't stable, the last carriers may be the band's own, which only so small a cell holds near the defect. The level (+1/0) lies inside r²SCAN's own valence band, and would leave the gap if it moved with that edge to HSE06's. The level (0/−1) lies inside r²SCAN's own conduction band, and would leave the gap if it moved with that edge to HSE06's. Only the nearest neighbours are listed, so longer bonds may be left out. HSE06 often makes so wide a gap too narrow, by a few tenths of an eV or, in the widest, by over 2 eV, so levels may lie further from one edge or both than is given, and one just inside the true gap may be missed. The edges' error also passes into the formation energies of charged states, and of those with a shallow or localised carrier."]}, "run_times": {"this_property": ["Our DFT code, r²SCAN single point (16 atoms, 36 k-points): 13 s on 4 vCPUs (AMD EPYC).", "Our DFT code, HSE06 single point (16 atoms, 36 k-points): 59 s on 16 vCPUs (AMD EPYC).", "Our DFT code, r²SCAN single point with band energies (16 atoms, 64 k-points, bands at 4 k-points): 16 s on 4 vCPUs (AMD EPYC).", "Our DFT code, r²SCAN DFPT Γ-point phonons, permittivity and Born charges with their ground state (16 atoms, 54 k-points, further k-points of its own for the field's response): 54 s on 16 vCPUs (AMD EPYC).", "pydefect, finite-size charge corrections, 49 runs: 2 to 3 s each on 4 vCPUs, summing to 1.7 min.", "Its runs, timed or not, include those on the perfect crystal, and any on an element, but not those behind its hull of competing phases."]}}